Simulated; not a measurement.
{"formula": "Rb3KOs2O8", "space_group": "P-3m1", "property": "band gap", "method": {"name": "HSE06, without phonons or spin–orbit coupling", "program": "dft", "known_error": "In our one test on a magnet of a 4d or 5d metal HSE06's gap was about 2 eV wider than the measured one, and in 44 magnetic insulators of 3d metals it missed by 0.7 eV on average."}, "notes": ["Whether the gap is direct is judged in the zone of the magnetic cell, which is twice as large as the crystal's primitive cell and folds its bands.", "Spin–orbit coupling, which is left out, may change this gap.", "An atomic sphere holds only a third to three quarters of a 4d or 5d ion's spin.", "The remaining notes are on the crystal's structure and ground state.", "The magnetic orders were compared without spin–orbit coupling, which is strong on Os, and can change which is lowest.", "r²SCAN can choose the wrong magnetic order, or give one to a crystal that really has none."], "structure": {"cell": {"a": 6.27, "c": 8.114}, "sites": [["Rb", "1a", 0, 0, 0], ["Rb", "2d", "1/3", "2/3", 0.3498], ["K", "1b", 0, 0, 0.5], ["Os", "2d", "1/3", "2/3", 0.8008], ["O", "2d", "1/3", "2/3", 0.0184], ["O", "6i", 0.1819, 0.8181, 0.7102]], "relaxed_in": "r²SCAN", "starting_structure": "a calculated one from the Alexandria database"}, "values": {"band_gap_eV": 2.5, "gap_type": "indirect", "least_direct_gap_eV": 2.55, "band_gap_with_spin_orbit_eV": null, "sizes_of_the_largest_moments_within_atomic_spheres_μB": {"Os": 0.7, "O": 0.17}}, "ground_state": {"method": "r²SCAN", "program": "dft", "energy_above_hull_meV_per_atom": 60, "band_gap_eV": 1.3, "band_gap_with_spin_orbit_eV": 1.16, "magnetic_order": "antiferromagnetic"}, "notes_on_the_results": {"notes": ["HSE06 with spin–orbit coupling isn't set up here for magnets. The change that the coupling makes in r²SCAN would leave a gap of 2.36 eV, but what it does to this partly filled shell there needn't hold in HSE06."]}, "run_times": {"this_property": ["HSE06 single point with band energies (28 atoms, 16 k-points, bands at 6 k-points, spin-polarised): 96 s on 16 vCPUs (Intel Xeon)."]}}